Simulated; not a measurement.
{"formula": "SrAl2C2", "space_group": "P-3m1", "property": "refractive index and optical absorption", "method": {"name": "r²SCAN by independent particles, moved to HSE06's gap, without excitons, local fields, phonons or spin–orbit coupling", "program": "dft", "known_error": "In our tests on 54 crystals with direct gaps over 1.2 eV, it missed the refractive index measured below the gap by 3% on average, while Abbe numbers were about a quarter too high, and absorption near the edge was often only half the measured."}, "notes": ["The onsets share the error of HSE06's gap. In our tests on 150 semiconductors to which it gave 1 to 4 eV, HSE06 missed the measured gap by 0.3 eV on average, and was up to about 1 eV too narrow in ionic ones.", "Coordinates of k are in the reciprocal axes of the conventional cell."], "values": {"refractive_index_at_long_wavelengths": 2.82, "electronic_permittivity": 7.98, "refractive_index_at_589_nm": 3.52, "refractive_index_at_589_nm_by_polarisation": {"across c": 3.39, "along c": 3.77}, "birefringence_at_long_wavelengths": 0.192, "birefringence_at_589_nm": 0.378, "abbe_number": null, "onset_of_direct_absorption_at_1_per_μm_eV": 2.14, "onset_above_band_gap_eV": 1.02, "onset_of_direct_absorption_at_10_per_μm_eV": 2.22, "direct_absorption_at_589_nm_per_μm": 0, "efficiency_of_an_ideal_solar_cell_0.5_μm_thick_by_direct_absorption_percent": 8.5}, "structure": {"cell": {"a": 3.519, "c": 6.584}, "sites": [["Sr", "1a", 0, 0, 0], ["Al", "2d", "1/3", "2/3", 0.3732], ["C", "2d", "1/3", "2/3", 0.6987]], "relaxed_in": "r²SCAN", "starting_structure": "a guess, made by putting other elements into another crystal's structure, and relaxing or resizing it with learned potentials"}, "ground_state": {"method": "r²SCAN", "program": "dft", "energy_above_hull_meV_per_atom": 0, "magnetic_order": "none"}, "notes_on_the_results": {"notes": ["Every transition is moved up by 0.48 eV, which makes the least direct gap 2.14 eV, as in HSE06. The band gap in HSE06 is 1.12 eV, and without phonons nothing is absorbed between the two.", "The transition across r²SCAN's least direct gap, at a point near k = (0.4, 0, 0.29), is weak: its Kane energy 2|p|²/m is 0.91 eV, as a mean over polarisations (0.74 across c and 1.3 along c). The first transition at that point whose mean Kane energy is 1 eV or more lies 1.81 eV higher. But absorption is strong just above that gap, so the transition across the least direct gap doesn't describe the edge.", "Up to 9 eV, the mean ε₂, smoothed, has peaks of 7.1 at 4.5 eV and 12 at 7.4 eV.", "The mean index doesn't rise from 656 nm to 486, where it is 3.20 and 3.18, so it has no Abbe number.", "Sunlight (AM1.5G) offers 43.6 mA/cm² above the band gap of 1.12 eV, of which a film 500 nm thick on a mirror, with no reflection at its front, absorbs 11.6 by direct transitions. With only the radiative loss of a perfect absorber with that gap, a film's efficiency would be 8.5%. With so indirect a gap a real film also absorbs with a phonon's help, as silicon does, and could be far more efficient.", "The remaining notes are on the crystal's structure and ground state.", "At its size, the gap in r²SCAN is typically 20 to 40% too narrow, by our tests, and can be under half the real one."]}, "run_times": {"this_property": ["HSE06 single point with band energies (5 atoms, 243 k-points, bands at 4 k-points): 9 s on 16 vCPUs (AMD EPYC).", "r²SCAN single point with independent-particle optics, 2 runs (5 atoms, 576 k-points): 6 s (1 k-point for the optics, 13 empty bands) and 87 s (21 empty bands) on 4 vCPUs (AMD EPYC).", "Together these used 8.6 vCPU-minutes."]}}